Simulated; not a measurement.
{"formula": "C2H6Cd3I6N2O2", "space_group": "Pnnm", "property": "electric field gradients and quadrupole couplings", "method": {"name": "r²SCAN+rVV10", "program": "dft", "known_error": "In our tests on 74 crystals, 83 quadrupole couplings of various elements lay typically 10% from the measured ones, and within 25% four times in five, though small ones can be far off."}, "notes": ["The gradients are for atoms at rest. Vzz is the tensor's principal value of largest size. A coupling is the size of eQVzz/h, for the isotope's tabulated quadrupole moment Q (Stone, IAEA, INDC(NDS)-0833, 2021). A site's number counts its element's sites in the structure's order.", "Spin–orbit coupling is left out, which can move the gradients at and beside I. In our tests it moved some heavy elements' by next to nothing, and Bi's in Bi₂Se₃ by over half.", "Our tests had no ²H, and no ¹⁴N in a molecule. Where water or a CH₃, NH₃ or NH₄ group turns, a measured coupling is an average, and can be far smaller.", "The remaining notes are on the crystal's structure and ground state.", "The gap in r²SCAN+rVV10 is typically 20 to 30% too narrow, by our tests.", "With spin–orbit coupling a gap in r²SCAN+rVV10 is usually too narrow, so it needn't be nearer the real one than the gap without."], "caution": "Some of these results are doubtful; see the notes after them.", "structure": {"cell": {"a": 13.899, "b": 15.538, "c": 4.215}, "sites": [["Cd", "2a", 0, 0, 0], ["Cd", "4g", 0.2627, 0.3903, 0], ["C", "4g", 0.0355, 0.3703, 0], ["O", "4g", 0.1006, 0.4259, 0], ["N", "4g", 0.0568, 0.6105, 0], ["H", "4g", 0.053, 0.3014, 0], ["H", "4g", 0.0783, 0.5476, 0], ["H", "4g", 0.1071, 0.6578, 0], ["I", "4g", 0.2146, 0.0281, 0], ["I", "4g", 0.2668, 0.7631, 0], ["I", "4g", 0.4768, 0.3652, 0]], "relaxed_in": "r²SCAN+rVV10", "starting_structure": "a calculated one from the Materials Project"}, "values": {"sites": {"Cd1": {"Vzz_1e21_V_per_m2": -0.32, "asymmetry": 0.32}, "Cd2": {"Vzz_1e21_V_per_m2": 0.54, "asymmetry": 0.18}, "C": {"Vzz_1e21_V_per_m2": 4.17, "asymmetry": 0.53}, "O": {"Vzz_1e21_V_per_m2": -11.0, "asymmetry": 0.84, "isotope": "17O", "quadrupole_coupling_size_MHz": 6.8, "highest_NQR_line_MHz": 1.85}, "N": {"Vzz_1e21_V_per_m2": -5.43, "asymmetry": 0.28, "isotope": "14N", "quadrupole_coupling_size_MHz": 2.68, "highest_NQR_line_MHz": 2.2}, "H1": {"Vzz_1e21_V_per_m2": 2.53, "asymmetry": 0.07, "isotope": "2H", "quadrupole_coupling_size_MHz": 0.175, "highest_NQR_line_MHz": 0.135}, "H2": {"Vzz_1e21_V_per_m2": 3.05, "asymmetry": 0.17, "isotope": "2H", "quadrupole_coupling_size_MHz": 0.211, "highest_NQR_line_MHz": 0.167}, "H3": {"Vzz_1e21_V_per_m2": 3.45, "asymmetry": 0.16, "isotope": "2H", "quadrupole_coupling_size_MHz": 0.239, "highest_NQR_line_MHz": 0.188}, "I1": {"Vzz_1e21_V_per_m2": -5.74, "asymmetry": 0.93, "Vzz_axis": "along b", "isotope": "127I", "quadrupole_coupling_size_MHz": 95.5, "highest_NQR_line_MHz": 25.5}, "I2": {"Vzz_1e21_V_per_m2": -22.2, "asymmetry": 0.38, "Vzz_axis": "at 30° to the line to its nearest atom, an H", "isotope": "127I", "quadrupole_coupling_size_MHz": 370, "highest_NQR_line_MHz": 108}, "I3": {"Vzz_1e21_V_per_m2": -5.81, "asymmetry": 0.12, "Vzz_axis": "at 77° to its shortest bond (to Cd)", "isotope": "127I", "quadrupole_coupling_size_MHz": 96.6, "highest_NQR_line_MHz": 28.9}}}, "ground_state": {"method": "r²SCAN+rVV10", "program": "dft", "energy_above_hull_meV_per_atom": 62, "magnetic_order": "none"}, "notes_on_the_results": {"notes": ["By Löwdin's projections, I1's p orbital along the axis of Vzz holds 1.87 electrons, and the two across it 1.85 each on average; I2's p orbital along the axis of Vzz holds 1.94 electrons, and the two across it 1.82 each on average; I3's p orbital along the axis of Vzz holds 1.86 electrons, and the two across it 1.84 each on average. These counts move charge from anions to cations, so they compare only between sites with like neighbours, and to about 0.03 electron. In our tests an imbalance of under 0.2 electron followed the gradient poorly.", "Where the asymmetry is near 1, Vzz's sign and axis say little.", "The remaining notes are on the crystal's structure and ground state.", "The crystal's relaxation began in space group Pnn2 with 42 atoms in the primitive cell, and ended within 0.03 Å of the higher symmetry of space group Pnnm.", "The ground state's band edges weren't searched for again with spin–orbit coupling, so its gap with that may be too wide."]}, "run_times": {"this_property": ["r²SCAN+rVV10 single point with electric field gradients (42 atoms, 60 k-points): 44 s on 16 vCPUs (AMD EPYC).", "r²SCAN+rVV10 single point (42 atoms, 60 k-points): 77 s on 16 vCPUs (AMD EPYC).", "Together these used 32 vCPU-minutes."]}}